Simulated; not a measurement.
{"formula": "GaSb", "space_group": "F-43m", "property": "sound speeds, the Debye temperature, and rough estimates of the thermal conductivity", "method": {"name": "Christoffel's equation for sound, starting from the crystal as relaxed in revPBE+D3", "program": "dft", "run_in": "revPBE+D3", "by_quantity": ["Debye temperature, longitudinal speed of sound, transverse speed of sound: revPBE+D3, from the elastic constants"], "in_general": "The elastic constants, from strained cells in the ground state's own method, give the speeds and the Debye temperature. Cahill's model gives the conductivity of a glass, and Slack's formula a rough one for the crystal, with no scattering calculated and the anharmonicity guessed from Poisson's ratio. In our test on 51 measured crystals, with r²SCAN's elastic constants, Slack's was typically off by a factor of 2.6, either way. The ground state's own program gives the stresses. Our own scripts fit the elastic constants to them, and apply the published formulas."}, "values": {"longitudinal_sound_speed_of_a_polycrystal_in_km/s": 4.11, "shear_sound_speed_of_a_polycrystal_in_km/s": 2.36, "Debye_mean_of_the_sound_speeds_in_km/s": 2.6, "highest_sound_speed_in_any_direction_in_km/s": 4.37, "lowest_sound_speed_in_any_direction_in_km/s": 1.95, "acoustic_impedance_of_a_polycrystal_in_MRayl": 23.0, "Debye_temperature_from_the_elastic_constants_in_K": 254, "least_lattice_thermal_conductivity_at_300_K_by_Cahill's_model_in_W/(m_K)": 0.5, "lattice_thermal_conductivity_at_300_K_by_Slack's_formula_in_W/(m_K)": 14.1}, "structure": {"cell": {"a": 6.102}, "sites": [["Ga", "4a", 0, 0, 0], ["Sb", "4c", 0.25, 0.25, 0.25]], "relaxed_in": "revPBE+D3", "starting_structure": "a calculated one from the Materials Project"}, "notes_on_the_results": {"notes": ["Sound, from the elastic constants by the DFT code's revPBE+D3: in a polycrystal 4.11 km/s lengthwise and 2.36 in shear, from a bulk modulus of 52.7 GPa, a shear modulus of 31.3 GPa and a density of 5.60 g/cm³. Its acoustic impedance is 23.0 MRayl.", "The three waves' speeds in km/s are 3.80, 2.69 and 2.69 along a. Over all directions they range from 1.95 to 4.37.", "Debye temperature: 254 K, from a mean speed of 2.60 km/s, which is over the single crystal's directions and weights the slowest waves most.", "Cahill's model gives 0.50 W/(m K) at 300 K for the conductivity that its lattice would have as a glass, which is roughly the least that it could have.", "Slack's formula gives 14 W/(m K) at 300 K, for 2 atoms in the primitive cell and a Grüneisen parameter of 1.51, which is only guessed from Poisson's ratio, 0.25. No scattering of phonons was calculated."]}, "run_times": {"this_calculation": ["revPBE+D3 relaxation in a fixed cell for the elastic constants, 2 runs (2 atoms, 19×19×19 k-mesh, 3 steps): 13 to 17 s each on 16 vCPUs (Intel Xeon)."]}}